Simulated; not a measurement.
{"formula": "C4H4N6O2", "space_group": "P2_1/c", "property": "electric field gradients and quadrupole couplings", "method": {"name": "r²SCAN+rVV10", "program": "dft", "known_error": "In our tests on 74 crystals, 83 quadrupole couplings of various elements lay typically 10% from the measured ones, and within 25% four times in five, though small ones can be far off."}, "notes": ["The gradients are for atoms at rest. Vzz is the tensor's principal value of largest size. A coupling is the size of eQVzz/h, for the isotope's tabulated quadrupole moment Q (Stone, IAEA, INDC(NDS)-0833, 2021). A site's number counts its element's sites in the structure's order.", "Our tests had no ²H, and no ¹⁴N in a molecule. Where water or a CH₃, NH₃ or NH₄ group turns, a measured coupling is an average, and can be far smaller."], "caution": "The crystal's structure or ground state is in some doubt; see the notes after the results.", "structure": {"cell": {"a": 9.013, "b": 4.994, "c": 6.427, "beta": 89.93}, "sites": [["C", "4e", 0.1338, 0.0213, 0.0592], ["C", "4e", 0.2918, 0.048, 0.1325], ["H", "4e", 0.3219, 0.6468, 0.0957], ["H", "4e", 0.4762, 0.679, 0.685], ["O", "4e", 0.3371, 0.2319, 0.6944], ["N", "4e", 0.0415, 0.2197, 0.1098], ["N", "4e", 0.0965, 0.6974, 0.452], ["N", "4e", 0.3714, 0.6743, 0.624]], "relaxed_in": "r²SCAN+rVV10", "starting_structure": "a measured one from the Crystallography Open Database"}, "values": {"sites": {"C1": {"Vzz_1e21_V_per_m2": 2.94, "asymmetry": 0.53}, "C2": {"Vzz_1e21_V_per_m2": 3.28, "asymmetry": 0.07}, "H1": {"Vzz_1e21_V_per_m2": 3.33, "asymmetry": 0.15, "isotope": "2H", "quadrupole_coupling_size_MHz": 0.23, "highest_NQR_line_MHz": 0.181}, "H2": {"Vzz_1e21_V_per_m2": 2.98, "asymmetry": 0.17, "isotope": "2H", "quadrupole_coupling_size_MHz": 0.206, "highest_NQR_line_MHz": 0.163}, "O": {"Vzz_1e21_V_per_m2": -13.8, "asymmetry": 0.46, "isotope": "17O", "quadrupole_coupling_size_MHz": 8.53, "highest_NQR_line_MHz": 2.46}, "N1": {"Vzz_1e21_V_per_m2": -11.9, "asymmetry": 0.24, "Vzz_axis": "at 68° to its shortest bond (to N)", "isotope": "14N", "quadrupole_coupling_size_MHz": 5.9, "highest_NQR_line_MHz": 4.78}, "N2": {"Vzz_1e21_V_per_m2": -11.7, "asymmetry": 0.23, "Vzz_axis": "at 68° to its shortest bond (to N)", "isotope": "14N", "quadrupole_coupling_size_MHz": 5.79, "highest_NQR_line_MHz": 4.68}, "N3": {"Vzz_1e21_V_per_m2": -5.38, "asymmetry": 0.4, "Vzz_axis": "at 86° to the line to its nearest atom, an H", "isotope": "14N", "quadrupole_coupling_size_MHz": 2.66, "highest_NQR_line_MHz": 2.26}}}, "ground_state": {"method": "r²SCAN+rVV10", "program": "dft", "energy_above_hull_meV_per_atom": 283, "magnetic_order": "none"}, "notes_on_the_results": {"notes": ["By Löwdin's projections, N1's p orbital along the axis of Vzz holds 1.59 electrons, and the two across it 1.04 each on average; N2's p orbital along the axis of Vzz holds 1.58 electrons, and the two across it 1.04 each on average; N3's p orbital along the axis of Vzz holds 1.58 electrons, and the two across it 1.31 each on average. These counts move charge from anions to cations, so they compare only between sites with like neighbours, and to about 0.03 electron. In our tests such counts followed large changes of a gradient, but not always those of about 10%.", "The remaining notes are on the crystal's structure and ground state.", "Its volume ends 6% smaller than in the measured structure from which it began. The calculation leaves out thermal and zero-point expansion.", "In our tests on crystals of molecules, so narrow a gap in r²SCAN+rVV10 was typically 25 to 40% narrower than HSE06's, which may itself be too narrow."]}, "run_times": {"this_property": ["r²SCAN+rVV10 single point with electric field gradients (32 atoms, 120 k-points): 9 s on 16 vCPUs (AMD EPYC).", "r²SCAN+rVV10 single point (32 atoms, 120 k-points): 14 s on 16 vCPUs (AMD EPYC).", "Together these used 6.1 vCPU-minutes."]}}